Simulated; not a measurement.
{"formula": "ScAlCr2S6", "space_group": "R3", "property": "refractive index and optical absorption", "method": {"name": "r²SCAN by independent particles, moved to HSE06's gap, without excitons, local fields, phonons or spin–orbit coupling", "program": "dft", "known_error": "We have no test on magnets, and in our tests on 54 other crystals with direct gaps over 1.2 eV, it missed the refractive index measured below the gap by 3% on average."}, "notes": ["In a magnet one shift for all transitions is crude, and those within an ion's own shell, which colour many such crystals, are missing.", "HSE06 can open a false gap in a magnetic chalcogenide, pnictide or intermetallic compound of V, Cr, Fe, Co or Ni that is really a metal, or make a real gap far too wide: in one of our tests three times the measured one.", "The onsets share the error of HSE06's gap. In our tests on 44 magnetic insulators of 3d metals, HSE06 missed the measured gap, mostly an edge of absorption, by 0.7 eV on average, and was usually too wide.", "Coordinates of k are in the reciprocal axes of the conventional cell.", "The remaining notes are on the crystal's structure and ground state.", "r²SCAN can choose the wrong magnetic order, or give one to a crystal that really has none."], "caution": "The crystal's structure or ground state is in some doubt; see the notes after the results.", "values": {"refractive_index_at_long_wavelengths": 2.91, "electronic_permittivity": 8.47, "refractive_index_at_589_nm": 3.67, "refractive_index_at_589_nm_by_polarisation": {"across c": 3.67, "along c": 3.69}, "birefringence_at_long_wavelengths": 0.073, "birefringence_at_589_nm": 0.017, "abbe_number": null, "onset_of_direct_absorption_at_1_per_μm_eV": 2.01, "onset_above_band_gap_eV": 0.45, "onset_of_direct_absorption_at_10_per_μm_eV": 2.29, "direct_absorption_at_589_nm_per_μm": 4.7, "efficiency_of_an_ideal_solar_cell_0.5_μm_thick_by_direct_absorption_percent": 16.7}, "structure": {"cell": {"a": 6.132, "c": 16.691}, "sites": [["Sc", "3a", 0, 0, 0], ["Al", "3a", 0, 0, 0.4987], ["Cr", "3a", 0, 0, 0.3075], ["Cr", "3a", 0, 0, 0.8091], ["S", "9b", 0.003, 0.3189, 0.8997], ["S", "9b", 0.0173, 0.7076, 0.4049]], "relaxed_in": "r²SCAN", "starting_structure": "a calculated one from the Alexandria database"}, "ground_state": {"method": "r²SCAN", "program": "dft", "energy_above_hull_meV_per_atom": 68, "magnetic_order": "ferromagnetic"}, "notes_on_the_results": {"notes": ["Every transition is moved up by 0.75 eV, which makes the least direct gap 1.96 eV, as in HSE06. The band gap in HSE06 is 1.56 eV, and without phonons nothing is absorbed between the two.", "The transition across r²SCAN's least direct gap, at the zone-boundary point k = (0, 0.5, 1), is weak: its Kane energy 2|p|²/m is 0.02 eV, as a mean over polarisations (0.02 across c and 0.03 along c). The first transition at that point whose mean Kane energy is 1 eV or more lies 2.04 eV higher.", "Some polarisation reaches 1 per μm at 2.00 eV, and at 2.10 eV all of them do, a spread of 0.10 eV. By axis, it is first reached at 2.00 eV across c and 2.10 eV along c.", "Up to 9 eV, the mean ε₂, smoothed by 0.1 eV, has peaks of 4.2 at 2.5 eV, 10 at 4.1 eV and 9.0 at 5.5 eV.", "Light of 589 nm lies above the direct gap, so the index there is the real part of a complex one, which we haven't tested and which can change fast with the wavelength. The mean index doesn't rise from 656 nm to 486, where it is 3.32 and 3.27, so it has no Abbe number.", "Sunlight (AM1.5G) offers 26.8 mA/cm² above the band gap of 1.56 eV, of which a film 500 nm thick on a mirror, with no reflection at its front, absorbs 14.5 by direct transitions. With only the radiative loss of a perfect absorber with that gap, a film's efficiency would be 16.7%. With so indirect a gap a real film also absorbs with a phonon's help, as silicon does, and could be far more efficient.", "The remaining notes are on the crystal's structure and ground state.", "Without a U, the gap in r²SCAN of a compound with moments on an open d shell can be several times too narrow."]}, "run_times": {"this_property": ["HSE06 single point with band energies (10 atoms, 50 k-points, bands at 2 k-points, spin-polarised): 43 s on 16 vCPUs (AMD EPYC).", "r²SCAN single point with independent-particle optics, 2 runs (10 atoms, 256 k-points, spin-polarised): 27 s (1 k-point for the optics, 30 empty bands) and 4.0 min (52 empty bands, k·p interpolation between the k-points) on 16 vCPUs (AMD EPYC).", "Together these used 83 vCPU-minutes."]}}